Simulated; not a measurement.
{"formula": "ZrPd4Sn", "space_group": "Cmmm", "property": "orbital make-up of the electronic states", "method": {"name": "r²SCAN, with Löwdin's projections of the states", "program": "our DFT code", "known_error": "In our tests on 61 crystals, our DFT code and VASP agreed within 0.05 eV on a centre and 1 point on a share nine times in ten, but another choice of orbitals often changes a share by 10 to 60% of itself, and typically moves a centre by 0.1 eV, or by 0.3 for an early metal's d and 0.7 for a metal's p."}, "notes": ["Our DFT code projects the states on free atoms' orbitals, made orthogonal by Löwdin's method, and our own script averages over energy, so counts and shares are approximate.", "A shell's centre is the mean energy of the middle 80% of its filled states, over all its element's atoms, and its marks are the means around their 10% and 90% points. Its count includes its share of the bonds, so a formally empty shell has one too.", "Energies are from the Fermi level, and states are counted down to −12 eV, or −17 for Zr 4d, Sn 5s and Sn 5p. A shell may have gaps between its marks, so its centre is a mean and needn't be a level. Weight in a distant band can pull a mark far out, and the centre too.", "Densities of states are of both spins, and are converged to about 5%, except beside narrow peaks and in dips. Those at the Fermi level are averaged over about 0.1 eV, so beside a steep edge they take in its tail.", "The rest of the states lies in shells that aren't named, such as most elements' outer s, or in no orbital, as between the atoms. Most metals' empty p shells aren't projected on, so their neighbours' counts and shares take in part of that weight.", "These states are calculated without spin–orbit coupling, which would split Sn 5p."], "structure": {"cell": {"a": 4.8, "b": 8.737, "c": 4.798}, "sites": [["Zr", "2a", 0, 0, 0], ["Pd", "4i", 0, 0.337, 0], ["Pd", "4j", 0, 0.1638, 0.5], ["Sn", "2c", 0.5, 0, 0.5]], "relaxed_in": "r²SCAN", "starting_structure": "a calculated one from the Alexandria database"}, "values": {"filled_shells": {"Zr 4d": {"electrons_per_atom": 2.8, "centre_eV": -2.8, "lower_mark_eV": -5.1, "upper_mark_eV": -0.4}, "Pd 4d": {"electrons_per_atom": 9.3, "centre_eV": -3.06, "lower_mark_eV": -4.7, "upper_mark_eV": -1.4}, "Sn 5s": {"electrons_per_atom": 1.3, "centre_eV": -8.26, "lower_mark_eV": -9.3, "upper_mark_eV": -2.4}, "Sn 5p": {"electrons_per_atom": 2.8, "centre_eV": -3.68, "lower_mark_eV": -5.6, "upper_mark_eV": -0.6}}, "states_at_the_fermi_level_per_eV_per_atom": 0.41, "mean_states_per_eV_per_atom_in_ranges_from_the_fermi_level": {"−1.5 to 0 eV": 0.69, "−0.3 to 0 eV": 0.41, "0 to 0.3 eV": 0.45, "0 to 1.5 eV": 0.32}, "shares_at_the_fermi_level_percent": {"Zr 4d": 35, "Pd 4d": 29, "Sn 5p": 16, "Sn 5s": 2, "the rest": 19}, "states_at_the_fermi_level_per_eV_per_atom_of_its_element": {"Zr 4d": 0.86, "Pd 4d": 0.18, "Sn 5s": 0.041, "Sn 5p": 0.38}}, "ground_state": {"method": "r²SCAN", "program": "our DFT code", "energy_above_hull_meV_per_atom": 60, "magnetic_order": "none"}, "notes_on_the_results": {"notes": ["Within 1.5 eV of the Fermi level the density of states, per eV and atom and averaged over about 0.1 eV, is highest (1.48) at the lower end of that range. Within 1.5 eV of the Fermi level it is lowest (0.17) at +1.20 eV.", "The remaining notes are on the crystal's structure and ground state.", "The crystal's relaxation began in space group C2/m with 6 atoms in the primitive cell, and ended within 0.03 Å of the higher symmetry of space group Cmmm."]}, "run_times": {"this_property": ["Our DFT code, r²SCAN single point with density of states (6 atoms, 648 k-points, 3,584-point k-mesh for the density of states): 32 s on 16 vCPUs (AMD EPYC)."]}}